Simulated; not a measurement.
{"formula": "Ga5P3Te3", "space_group": "Pmm2", "property": "lattice thermal conductivity", "of": {"temperature_K": 600}, "method": {"name": "the phonons' Boltzmann equation with three-phonon, four-phonon and isotope scattering but none by electrons, and wave-like tunnelling between branches, on forces from r²SCAN+rVV10", "program": "The DFT code, phono3py 4.13 and FourPhonon 1.3, with our own scripts for the force constants", "known_error": "In our test of r²SCAN near 300 K on 44 crystals that are bonded in three dimensions, it lay typically 13% above single crystals' measured values and 50% above polycrystals', and one in ten was off by a factor of 2. None of those was a metal or a magnet, or held hydrogen."}, "notes": ["The crystal is taken as perfectly ordered, and any mixing of its elements on one kind of site, as in a solid solution, would usually lower the conductivity, and greatly if their masses differ widely.", "The conductivity is a mean over directions, for the perfect lattice as it is at 0 K, whether or not that survives to this temperature.", "The force constants were fitted to the forces in 128 randomly displaced supercells, without the long-range forces of Born charges, which need a gap.", "The strongest bonds set the cubic forces' share, which says little of a loosely held atom.", "The carriers' medians are weighted by the heat that each mode carries, and that of the free path needn't be the product of the other two. These medians follow whichever modes still carry the heat, so more scattering can raise them.", "The carriers' speed along a direction is only its part that way, and the figures that name no direction are of the mean.", "Branches are counted from the lowest at each wavevector.", "The phonons' mesh has 825 wavevectors, and a listed mode's share of the heat is that of all its equivalent wavevectors together. The modes nearest Γ also stand for the longer waves that the mesh misses, so their shares, and those of the lowest frequencies, depend on the mesh. The four-phonon rates are sampled at random, so the lifetime and share of a mode that is scattered mostly that way can be far off.", "Tunnelling between branches is in the conductivity, and is left out of the shares of the heat and of the medians.", "An element's sites are numbered in the order in which the structure lists them.", "The heat capacity and the diffusivity too are the vibrations' alone.", "The supercells' electrons are smeared by 0.2 eV, which weakens any anomaly that comes from the Fermi surface.", "Wavevectors q are in the reciprocal axes of the conventional cell.", "The values leave out spin–orbit coupling."], "caution": "The crystal's structure or ground state is in some doubt; see the notes after the results.", "structure": {"cell": {"a": 3.973, "b": 12.002, "c": 5.649}, "sites": [["Ga", "1a", 0, 0, 0], ["Ga", "2g", 0, 0.324, 0.0392], ["Ga", "2h", 0.5, 0.1524, 0.4984], ["P", "1c", 0.5, 0, 0.7608], ["P", "2g", 0, 0.1561, 0.2604], ["Te", "1b", 0, 0.5, 0.2984], ["Te", "2h", 0.5, 0.3396, 0.7377]], "relaxed_in": "r²SCAN+rVV10", "starting_structure": "a calculated one, made by putting other elements into a structure from the Materials Project or the Crystallography Open Database and relaxing it with the learned potential PET-OMat"}, "values": {"conductivity_W_per_m_K": 3.5, "conductivity_by_axis_W_per_m_K": {"a": 5.4, "b": 2.4, "c": 2.5}, "isotopically_pure_conductivity_W_per_m_K": 3.5, "conductivity_in_100_nm_grains_W_per_m_K": 2.6, "conductivity_by_axis_within_one_100_nm_grain_W_per_m_K": {"a": 4.2, "b": 1.6, "c": 1.8}, "frequency_below_which_heat_is_carried_in_100_nm_grains_cm-1": {"50%": 60, "90%": 123}, "percent_of_heat_by_the_lowest_three_branches_in_100_nm_grains": 42, "lattice_thermal_diffusivity_mm2_per_s": 2.1, "isochoric_heat_capacity_MJ_per_m3_K": 1.65, "heat_carriers": {"median_free_path_nm": 22, "median_speed_km_per_s": 1.8, "median_lifetime_ps": 13, "percent_of_heat_capacity_that_carries_half_the_heat": 2.8}, "heat_carriers_along_the_best_direction": {"median_speed_km_per_s": 1.5, "median_lifetime_ps": 11, "percent_of_heat_capacity_that_carries_half_the_heat": 2.8}, "heat_carriers_along_the_worst_direction": {"median_speed_km_per_s": 1.4, "median_lifetime_ps": 18, "percent_of_heat_capacity_that_carries_half_the_heat": 0.56}, "frequency_below_which_heat_is_carried_cm-1": {"50%": 55, "90%": 113}, "percent_of_heat_by_frequency_cm-1": {"0 to 20": 11, "20 to 40": 20, "40 to 60": 28, "60 to 80": 17, "80 to 100": 9, "100 to 120": 6, "120 to 140": 3, "over 140": 5}, "percent_of_heat_by_branch": {"1": 21, "2": 20, "3": 11, "4": 7, "5": 6, "6": 9, "7 to 33": 28}, "modes_that_carry_the_most_heat": [{"branch": 1, "at": "q = (1/15, 1/5, 1/11)", "equivalent_wavevectors": 8, "frequency_cm-1": 21, "speed_km_per_s": 2.4, "lifetime_ps": 55, "percent_of_heat": 2.1}, {"branch": 3, "at": "q = (0, 1/5, 0)", "equivalent_wavevectors": 2, "frequency_cm-1": 25, "speed_km_per_s": 4.4, "lifetime_ps": 42, "percent_of_heat": 1.8}, {"branch": 2, "at": "q = (1/15, 0, 0)", "equivalent_wavevectors": 2, "frequency_cm-1": 17, "speed_km_per_s": 3.0, "lifetime_ps": 80, "percent_of_heat": 1.6}, {"branch": 1, "at": "q = (0, 1/5, 1/11)", "equivalent_wavevectors": 4, "frequency_cm-1": 18, "speed_km_per_s": 2.2, "lifetime_ps": 77, "percent_of_heat": 1.4}, {"branch": 3, "at": "q = (0, 0, 1/11)", "equivalent_wavevectors": 2, "frequency_cm-1": 23, "speed_km_per_s": 4.2, "lifetime_ps": 37, "percent_of_heat": 1.4}, {"branch": 2, "at": "q = (1/15, 1/5, 0)", "equivalent_wavevectors": 4, "frequency_cm-1": 23, "speed_km_per_s": 2.8, "lifetime_ps": 40, "percent_of_heat": 1.2}, {"branch": 1, "at": "q = (0, 0, 1/11)", "equivalent_wavevectors": 2, "frequency_cm-1": 16, "speed_km_per_s": 2.8, "lifetime_ps": 73, "percent_of_heat": 1.2}, {"branch": 1, "at": "q = (2/15, 1/5, 1/11)", "equivalent_wavevectors": 8, "frequency_cm-1": 32, "speed_km_per_s": 2.6, "lifetime_ps": 31, "percent_of_heat": 1.1}], "heat_capacity_weighted_anharmonic_linewidth_percent_of_frequency": 1.7, "cubic_forces_at_classical_thermal_displacements_percent_of_harmonic": 23, "four_phonon_percent_of_heat_carrying_phonons_scattering": 22, "tunnelling_percent_of_conductivity": 3}, "ground_state": {"method": "r²SCAN+rVV10", "program": "dft", "energy_above_hull_meV_per_atom": 39, "magnetic_order": "none"}, "notes_on_the_results": {"notes": ["In r²SCAN+rVV10 the crystal has no gap, or one of under 0.1 eV. Heat that electrons carry, which is most of a good metal's, is left out, and so is their scattering of phonons. In our test, InAs, InSb and black phosphorus, whose calculated gaps are under 0.1 eV, came within 13% of their measured conductivities. Cu, TiC and θ-TaN came within 15% of the lattice's part in published calculations that have that scattering, but W was 4 times as high. Al was about 2 to 3.5 times as high as published even without it. TiN, HfN, TaC and NbC, which were checked for their high values, were 4 to 9 times as high as published lattice parts.", "The conductivity would be 40% higher without four-phonon scattering, and 6% lower in the relaxation-time approximation.", "Our own correction for the longest sound waves, which phono3py's mesh samples poorly, gives 8% of the conductivity.", "The grains' walls are taken to scatter every phonon. The conductivity in grains includes 0.09 W/(m K) of tunnelling, which was calculated again with the walls' scattering added to the modes' widths. The values by axis within one grain include tunnelling.", "By the fitted force constants, the lowest optical mode at Γ is 37 cm⁻¹, moving the atoms mostly along a, with 90% of its kinetic energy on Te (84% on Te1); and the lowest mode of the waves that double the cell, at q = (0, 1/2, 0), is 26 cm⁻¹, moving the atoms mostly along a, with 54% of its kinetic energy on Ga (24% on Ga3 and 17% on Ga2), 30% on Te (30% on Te2) and 16% on P (10% on P2). Under 40 cm⁻¹ the fit can be off by tens of cm⁻¹, and can hide a weak instability. A mode can be low because its atoms are heavy, so these shares needn't show which atom is held most loosely.", "A separate calculation of its harmonic spectrum, by frozen waves, found no imaginary mode at its own wavevectors.", "The remaining notes are on the crystal's structure and ground state.", "The ground state's bands, in r²SCAN+rVV10, touch or overlap only slightly, and that functional can close a real gap."]}, "run_times": {"this_property": ["Drawing of randomly displaced supercells: 1 s on 4 vCPUs (AMD EPYC).", "r²SCAN+rVV10 single point, 132 runs: from 12 s (33 atoms, 24 k-points) to 69 s (55 atoms, 36 k-points) on 16 vCPUs, summing to 53 min.", "phono3py and FourPhonon, phonon Boltzmann transport with three-phonon scattering and randomly sampled four-phonon processes, after a fit of force constants to given forces (11 atoms, 825 three-phonon q-points): 3.2 min on 16 vCPUs (AMD EPYC).", "Together these used 15 vCPU-hours."]}}